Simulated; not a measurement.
{"stack_from_the_bottom_up": "TiAl(101) | 4 atomic planes of Ru(0001) | TiAl(101)", "subject": "The electrical resistance and the adhesion of a thin crystalline layer between two conductors, as at the floor of a via in a chip's wiring.", "series": ["Conductors on both sides of 4 atomic planes of Ru(0001) (what changes is the conductor, and with it the match of the lattices)", "Liners between two crystals of TiAl(101) (what changes is the liner, which is one sheet, a film of about 1 nm, or a few such films)"], "method": {"structure": "Plane-wave PAW r²SCAN in our DFT code, at 0 K, with a smooth cutoff centred on 450 eV and no spin–orbit coupling. The slab has 56 atoms and 27 Å², with vacuum beyond it and a dipole correction. Its crystals share one plane lattice, at which each bulk was relaxed along the normal. Each lead's outer planes keep that bulk's spacing, and the upper ones move as one block. The rest was relaxed with 28 k-points in the plane and 0.2 eV of Gaussian smearing, with spin. The candidate forms were ranked without spin, and only the lowest few were tried with it.", "search": "The learned potentials PET-MAD-XS and PET-MAD proposed forms, in 360 relaxations and short anneals. Those varied each crystal's translation and twin, and the number of each lead's atoms at its face (by whole formula units), which come from or go to its bulk. 2 of 2 independent searches ended within 0.01 J/m² of PET-MAD's lowest. r²SCAN relaxed 6 forms, and the lowest that kept both leads' crystals whole is given. The faces, their terminations and orientation, and the repeat were chosen, and not searched. The interfaces were kept sharp, so mixing and reaction weren't tried.", "resistance": "Landauer transmission at zero bias between two semi-infinite perfect crystals, from plane-wave PAW DFT in our DFT code, in r²SCAN, PBEsol and LAK (the meta-GGA of Lebeda, Aschebrock and Kümmel), all on one structure. The junction's potential comes from a slab of 88 atoms, with about 15 Å or more of each crystal, k-points that span 38 Å or more, a Gaussian smearing of 0.1 eV and no search for lower electronic states. Each crystal's potential comes from a bulk run of its own. The plane waves fade out smoothly around 450 eV in r²SCAN, 360 eV in PBEsol and 570 eV in LAK. The conductance per area, G, is averaged over the electrons' energies at 300 K, with the atoms at rest, and is summed over 202 inequivalent k-points in r²SCAN, on a fixed mesh of 20×20. With G₁ and G₂ the perfect crystals' ballistic conductances, the specific resistance is 1/G − (1/G₁ + 1/G₂)/2, a formula that takes the arriving electrons' directions to be randomised. 1 fΩ m² is 10⁻¹⁵ Ω m².", "adhesion": "The work of adhesion parts two materials. A bare lead is left with a perfect, pure face, for which any atoms come from or go to its bulk, and a film stays on its other side. The stack has the same layers from both ends, so only its upper side was parted. Each half keeps the stack's plane lattice, and was shaken and relaxed by r²SCAN, with no search for reconstructions. The energies are single points with 66 k-points and 0.15 eV of smearing, extrapolated to none, each with a search for lower electronic states, which tries other magnetic orders in r²SCAN only. PBEsol and RPBE use r²SCAN's structures, scaled evenly to their own mean volume of the two leads."}, "checks_and_errors": {"resistance": "This method missed its lab check. On sharp joins of 27 pairs of elemental metals, the main method differed from the resistances measured in cold, mostly sputtered multilayers by a factor of 1.8 on average, with 16 too high, and several off by over threefold. A magnet counted by a quarter of the sum of its two spins' resistances. Without the 4 pairs that mix most in those samples the mean factor was 1.6. Where two pairs' measurements differ by over 75%, it ordered them rightly 83% of the time. Through a layer of h-BN it was many orders of magnitude under the one measurement, whose transferred sheet may not have been in clean contact. We found no usable measurement for a conducting liner, a residue or a compound's join. As a second code, SIESTA with TBtrans repeated 88 of our smaller junctions in PBEsol, on the same structures and by the same formula. Of those, 53 had a liner or residue, and 81 were drawn at random. It gave no result on 2 more. It hadn't finished 2 more. Our DFT code's whole resistance differed from SIESTA's by a median 1.9%, and by at most 17%.", "adhesion": "Works of adhesion missed our lab check, on 12 similar pairs, nearly all with Cu. Clean cells at 0 K differed from the measurements, most of which were made hot, by 99% of their size on average (10 too high).", "our_tests_of_these_stacks": "In 12 stacks, longer leads with refined k-points moved the resistance by under 4%, but by 9% through graphene. In eight, denser k-points moved the work by under 1%. Relaxing 4 Å more of each lead moved the work by up to 3%, and the resistance by up to 4% in six joins and by 5, 9 and 21% through three crystalline films. In 11 such stacks drawn at random, a search of twice the effort from another seed found a form over 0.01 J/m² lower once, by 0.08 J/m². The match matters more: Mo(001) | TiN(001) | Mo(001) had about three times the resistance and twice the adhesion with Mo[100] along TiN[110], atom for atom, as with their cube axes aligned, at 8:9 cells. ", "limits": "The film has no vacancies or grain boundaries, and its atoms are at rest, so it lacks a real film's own resistivity, and its resistance needn't rise with its thickness. A real liner is often amorphous, off its formula or oxidised. A small repeat has no widely spaced misfit dislocations, and fixes the crystals' orientation and strain."}, "layers_in_r²SCAN": {"lower TiAl": {"crystal": "L10", "surface_cells": 2, "principal_strains_in_the_plane_percent": [-1.9, -2.6], "strain_along_the_normal_percent": 0.8}, "Ru": {"crystal": "hcp", "surface_cells": 4, "principal_strains_in_the_plane_percent": [2.7, 2.0], "height_from_its_lowest_atom_to_its_highest_A": 6.29, "mean_and_largest_distance_of_an_atom_from_its_crystal's_site_A": [0.02, 0.03], "least_angle_between_its_closest_rows_and_those_of_the_crystal_below_deg": 0}, "upper TiAl": {"crystal": "L10", "surface_cells": 2, "principal_strains_in_the_plane_percent": [-1.9, -2.6], "strain_along_the_normal_percent": 0.8, "least_angle_between_its_closest_rows_and_those_of_the_crystal_below_deg": 0, "orientation": "the lower lead's"}, "atoms_added_to_the_lower_and_the_upper_lead's_perfect_face": [0, 0]}, "resistance": {"by_method": {"r²SCAN": {"specific_resistance_fOhm_m2": 1.46, "conductance_per_fOhm_m2": 0.3791, "perfect_crystal's_ballistic_conductance_per_fOhm_m2": 0.852, "percent_of_channels_reflected": 55.5, "change_in_the_resistance_on_every_other_k_point_percent": -3.5}, "PBEsol": {"specific_resistance_fOhm_m2": 1.44, "conductance_per_fOhm_m2": 0.3883, "perfect_crystal's_ballistic_conductance_per_fOhm_m2": 0.88, "percent_of_channels_reflected": 55.8, "change_in_the_resistance_on_every_other_k_point_percent": -1.0}, "LAK": {"specific_resistance_fOhm_m2": 1.49, "conductance_per_fOhm_m2": 0.3746, "perfect_crystal's_ballistic_conductance_per_fOhm_m2": 0.845, "percent_of_channels_reflected": 55.6, "change_in_the_resistance_on_every_other_k_point_percent": -5.3}}, "range_across_methods_as_percent_of_their_mean": 3.2, "what_it_adds_to_a_via_of_10_by_10_nm_in_r²SCAN_ohm": 14.6, "spin": "These resistances are without spin. "}, "adhesion": {"Ru | upper TiAl": {"work_of_adhesion_J_m2": {"r²SCAN": 4.95, "PBEsol": 5.3, "RPBE": 4.33}, "work_functions_of_the_parted_faces_in_r²SCAN_eV": {"lower half": 4.88, "upper half": 4.37}}}, "other_low_forms": [{"upper_lead's_orientation": "turned by 180° about the normal from the given form's", "r²SCAN_energy_over_the_given_form_J_m2": 0.067, "r²SCAN_specific_resistance_fOhm_m2": 1.91}], "with_copper_for_comparison": {"Cu(111) | 4 atomic planes of Ru(0001) | Cu(111)": {"specific_resistance_fOhm_m2": {"r²SCAN": 1.09, "PBEsol": 1.11, "LAK": 1.06}, "work_of_adhesion_J_m2": {"r²SCAN": 3.29, "PBEsol": 3.53, "RPBE": 2.54}}}, "bonds_and_charges_in_r²SCAN": {"lower TiAl | Ru": {"spacing_of_the_two_first_layers_A": 2.11, "their_ranges_of_heights_A": [0.05, 0.02], "pairs_of_the_two_materials": {"Al-Ru": {"shortest_A": 2.61, "within_3.19_A": {"per_nm2": 22.6, "mean_A": 2.63}}, "Ti-Ru": {"shortest_A": 2.64, "within_3.48_A": {"per_nm2": 22.6, "mean_A": 2.67}}}, "atoms_at_the_interface": {"lower TiAl": {"Al": {"atoms": 2, "mean_hirshfeld_moment_muB": 0.02}, "Ti": {"atoms": 2, "mean_hirshfeld_moment_muB": 0.34}}, "Ru": {"Ru": {"atoms": 4, "mean_hirshfeld_moment_muB": 0.01}}}}, "Ru | upper TiAl": {"spacing_of_the_two_first_layers_A": 2.11, "their_ranges_of_heights_A": [0.02, 0.05], "pairs_of_the_two_materials": {"Ru-Al": {"shortest_A": 2.61, "within_3.19_A": {"per_nm2": 22.6, "mean_A": 2.63}}, "Ru-Ti": {"shortest_A": 2.64, "within_3.48_A": {"per_nm2": 22.6, "mean_A": 2.67}}}, "atoms_at_the_interface": {"Ru": {"Ru": {"atoms": 4, "mean_hirshfeld_moment_muB": 0.01}}, "upper TiAl": {"Ti": {"atoms": 2, "mean_hirshfeld_moment_muB": 0.35}, "Al": {"atoms": 2, "mean_hirshfeld_moment_muB": 0.02}}}}, "the leads' deeper relaxed planes": {"lower TiAl": {"Al": {"atoms": 4, "mean_hirshfeld_moment_muB": 0.02}, "Ti": {"atoms": 4, "mean_hirshfeld_moment_muB": 0.2}}, "upper TiAl": {"Ti": {"atoms": 4, "mean_hirshfeld_moment_muB": 0.2}, "Al": {"atoms": 4, "mean_hirshfeld_moment_muB": 0.02}}}}, "notes": ["r²SCAN found moments of up to 1.3 μB in the stack, 1.3 μB in the lower half and 1.3 μB in the upper half, counting the slab's far faces.", "RPBE found moments of up to 0.5 μB in the stack, 0.5 μB in the lower half and 1.0 μB in the upper half, counting the slab's far faces.", "PBEsol found moments of up to 0.5 μB in the upper half, counting the slab's far faces."], "structure": {"about": "The relaxed slab. Its first 8 atoms and its next 8 are perfect crystal, which the lower and the upper lead continue.", "cell_A": [[5.5163, 0.0, 0.0], [-2.7581, 4.8123, 0.0], [0.0, 0.0, 43.0]], "atoms_A": [["Al", -1.379, 3.934, 8.831], ["Al", 1.379, 3.934, 8.831], ["Ti", 2.758, 1.528, 8.831], ["Ti", 0.0, 1.528, 8.831], ["Al", 1.379, 0.707, 6.5], ["Al", 4.137, 0.707, 6.5], ["Ti", 2.758, 3.113, 6.5], ["Ti", 0.0, 3.113, 6.5], ["Ti", 5.454, 0.032, 33.362], ["Ti", 2.696, 0.032, 33.362], ["Al", 1.317, 2.438, 33.362], ["Al", 4.075, 2.438, 33.362], ["Ti", 2.696, 3.259, 35.693], ["Ti", -0.063, 3.259, 35.693], ["Al", 1.317, 0.853, 35.693], ["Al", 4.075, 0.853, 35.693], ["Al", 1.373, 3.936, 15.872], ["Al", -1.385, 3.936, 15.872], ["Ti", 0.003, 1.534, 15.824], ["Ti", 2.761, 1.534, 15.824], ["Al", 4.139, 0.757, 13.493], ["Al", 1.381, 0.757, 13.493], ["Ti", 0.003, 3.168, 13.496], ["Ti", 2.761, 3.168, 13.496], ["Al", 4.138, 2.34, 11.162], ["Al", 1.38, 2.34, 11.162], ["Ti", 0.001, 4.747, 11.161], ["Ti", 2.759, 4.747, 11.161], ["Ru", 4.098, 2.381, 17.971], ["Ru", 1.34, 2.381, 17.971], ["Ru", -0.036, 4.789, 17.951], ["Ru", 2.723, 4.789, 17.951], ["Ru", 2.721, 1.573, 20.057], ["Ru", -0.037, 1.573, 20.057], ["Ru", -1.411, 3.994, 20.06], ["Ru", 1.347, 3.994, 20.06], ["Ru", 4.103, 2.378, 22.133], ["Ru", 1.345, 2.378, 22.133], ["Ru", -0.029, 4.799, 22.136], ["Ru", 2.729, 4.799, 22.136], ["Ru", 2.727, 1.582, 24.242], ["Ru", -0.031, 1.582, 24.242], ["Ru", -1.407, 3.991, 24.222], ["Ru", 1.352, 3.991, 24.222], ["Ti", 2.692, 0.025, 26.369], ["Ti", 5.45, 0.025, 26.369], ["Al", 4.08, 2.436, 26.321], ["Al", 1.322, 2.436, 26.321], ["Ti", -0.066, 3.204, 28.698], ["Ti", 2.692, 3.204, 28.698], ["Al", 4.073, 0.802, 28.7], ["Al", 1.315, 0.802, 28.7], ["Ti", -0.063, 1.625, 31.033], ["Ti", 2.695, 1.625, 31.033], ["Al", 1.316, 4.032, 31.031], ["Al", -1.442, 4.032, 31.031]]}, "run_times": ["r²SCAN relaxation of a bulk crystal, in our DFT code (2 atoms): 12 s on 16 vCPUs (AMD EPYC).", "r²SCAN relaxation of a bulk crystal, in our DFT code (2 atoms): 7 s on 8 vCPUs (AMD EPYC).", "r²SCAN relaxation of the bulk crystals on their common plane lattice, in our DFT code (2 atoms): 155 s on 16 vCPUs (Intel Xeon).", "search for the stack's forms with the learned potentials PET-MAD-XS and PET-MAD, 2 runs (56 atoms): 240 to 259 s each on 16 vCPUs (AMD EPYC).", "r²SCAN relaxation of the stack, in our DFT code, 8 runs (56 atoms): 115 to 1,240 s each on 16 vCPUs (AMD EPYC, Intel Xeon).", "r²SCAN single point, in our DFT code, 8 runs (20 to 56 atoms): 1,153 to 9,604 s each on 16 vCPUs (AMD EPYC, Intel Xeon, Intel Xeon 6975P-C).", "r²SCAN relaxation of one of the parted halves, in our DFT code, 4 runs (20 to 36 atoms): 24 to 168 s each on 16 vCPUs (AMD EPYC, Intel Xeon, Intel Xeon 6975P-C).", "PBEsol relaxation of a bulk crystal, in our DFT code (2 atoms): 17 s on 16 vCPUs (AMD EPYC).", "PBEsol single point, in our DFT code, 3 runs (20 to 56 atoms): 137 to 1,324 s each on 16 vCPUs (Intel Xeon).", "RPBE relaxation of a bulk crystal, in our DFT code (2 atoms): 25 s on 16 vCPUs (Intel Xeon).", "RPBE single point, in our DFT code, 3 runs (20 to 56 atoms): 289 to 687 s each on 16 vCPUs (Intel Xeon, Intel Xeon 6975P-C).", "r²SCAN transmission in our DFT code, 3 runs (88 atoms): 34 to 105 s each on one H100.", "PBEsol transmission in our DFT code (88 atoms): 38 s on one H100.", "LAK transmission in our DFT code (88 atoms): 44 s on one H100."]}